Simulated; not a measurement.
{"formula": "La2ZrO5", "space_group": "Pnma", "property": "elastic stiffness", "method": {"name": "r²SCAN, from the stresses under strains of about 1% with the atoms relaxed, at 0 K", "program": "dft", "known_error": "In our tests of r²SCAN on semiconductors and insulators without moments, the bulk modulus was typically 6% from the measured one (167 crystals), and the shear modulus 4%, mostly too high (57)."}, "notes": ["The constants are the independent ones, in Voigt's notation, with x along a and y in the plane of a and b.", "The first three moduli are a polycrystal's, as Hill's means of Reuss's and Voigt's bounds, and they give the sound speeds and the Debye temperature. The hydrostatic bulk modulus is a single crystal's, in the limit of zero pressure. The minimum conductivity is Cahill's estimate of what vibrations alone would carry in the same solid fully disordered, at high temperature, and isn't the crystal's.", "An elastically stable crystal can still have unstable vibrations.", "The remaining notes are on the crystal's structure and ground state.", "The gap in r²SCAN is typically 20 to 30% too narrow, by our tests."], "structure": {"cell": {"a": 7.765, "b": 3.907, "c": 16.525}, "sites": [["La", "4c", 0.1159, 0.25, 0.0832], ["La", "4c", 0.1322, 0.25, 0.7433], ["Zr", "4c", 0.1236, 0.25, 0.4289], ["O", "4c", 0.2882, 0.25, 0.3323], ["O", "4c", 0.3516, 0.25, 0.4986], ["O", "4c", 0.3922, 0.25, 0.6738], ["O", "4c", 0.4059, 0.25, 0.9671], ["O", "4c", 0.413, 0.25, 0.1518]], "relaxed_in": "r²SCAN", "starting_structure": "a calculated one from the Alexandria database"}, "values": {"bulk_modulus_GPa": 144, "shear_modulus_GPa": 62.0, "young_modulus_GPa": 163, "poisson_ratio": 0.31, "elastically_stable": true, "elastic_constants_GPa": {"C11": 193, "C12": 106, "C13": 93.2, "C22": 261, "C23": 121, "C33": 218, "C44": 76.6, "C55": 60.2, "C66": 58.8}, "density_g_per_cm3": 5.95, "hydrostatic_bulk_modulus_GPa": 142, "bulk_modulus_bounds_GPa": [142, 146], "shear_modulus_bounds_GPa": [61.4, 62.5], "universal_anisotropy_index": 0.12, "bulk_over_shear_modulus": 2.32, "young_moduli_along_x_y_z_GPa": [138, 174, 149], "linear_compressibilities_along_x_y_z_per_TPa": [3.24, 1.39, 2.43], "longitudinal_sound_speed_km_per_s": 6.17, "transverse_sound_speed_km_per_s": 3.23, "mean_sound_speed_km_per_s": 3.61, "debye_temperature_K": 430, "minimum_lattice_thermal_conductivity_W_per_m_K": 1.1}, "ground_state": {"method": "r²SCAN", "program": "dft", "energy_above_hull_meV_per_atom": 20, "magnetic_order": "none"}, "run_times": {"this_property": ["r²SCAN relaxation in a fixed cell for the elastic constants, 7 runs (32 atoms, 36 k-points): from 49 s (6 steps) to 4.1 min (7 steps) on 4 vCPUs, summing to 13 min."]}}